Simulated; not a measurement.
{"formula": "C3H3O2N4I", "space_group": "P-1", "property": "relaxed structure and formation energy", "method": {"name": "r²SCAN+rVV10", "program": "dft", "known_error": "On molecular and organic crystals with hydrogen in our tests, none with a Hubbard U, it put 14 formation energies 0.1 eV per atom below their measured enthalpies, and made volumes 5% too small, on average. Its competing phases and elements may have used any of our builds. Put on one zero, their energies agreed within 0.13 meV per atom in nine of ten, but about one magnetic run in fifty ended in another state."}, "notes": ["A learned potential took the relaxation's first steps, and DFT finished it. No distortion of lower symmetry was looked for, except any that an order of spins or orbitals brings, so the crystal may be unstable against one.", "The values with spin–orbit coupling rest on a further run, with no atom moved. All the others leave it out.", "The hull is built from a list of measured and predicted phases of these elements, in the same method. Most of those were relaxed by a learned potential and then loosely by DFT, which in a few left the potential's cell as it was.", "The formation energy leaves out zero-point energy, which matters with so much hydrogen.", "The cohesive energy is relative to free atoms, and not to free molecules.", "An organic compound can lie far above the hull and still keep, since its bonds change only over high barriers.", "A label such as C1 counts that element's sites, in the structure's order.", "The formation energy is relative to graphite, H₂ molecules, O₂ molecules, N₂ molecules and solid I₂.", "Our list of phases has no other structure of this formula, so none was compared.", "In a crystal of molecules, the gap in r²SCAN+rVV10 was typically 35 to 45% narrower than by G₀W₀ in our tests."], "values": {"formation_energy_eV_per_atom": 0.067, "energy_above_hull_meV_per_atom": 571, "cohesive_energy_eV_per_atom": 4.28, "band_gap_eV": 2.19, "gap_is_direct": false, "least_direct_gap_eV": 2.24, "density_g_per_cm3": 2.6, "volume_Å3_per_atom": 12.46, "magnetic_order": "none", "formation_energy_with_spin_orbit_eV_per_atom": 0.068, "band_gap_with_spin_orbit_eV": 2.11, "least_direct_gap_with_spin_orbit_eV": 2.16, "dimensions_of_bonding": 0, "is_polar": false, "nearest_neighbours_Å": {"C–H": 1.09, "O–N": 1.22, "N–N": 1.3, "C–N": 1.35, "C–I": 2.06}, "neighbours": {"C1": "3 H at 1.09 Å and 1 N at 1.45 Å", "C2": "1 N at 1.35 Å, 1 C at 1.39 Å (N–C–C 102°) and 1 I at 2.06 Å", "C3": "2 N at 1.35 and 1.42 Å and 1 C at 1.39 Å", "H1, H2 and H3": "1 C at 1.09 Å", "O1 and O2": "1 N at 1.22 to 1.23 Å", "N1": "2 C at 1.35 and 1.45 Å and 1 N at 1.35 Å", "N2": "2 N at 1.30 and 1.35 Å (108° apart)", "N3": "1 N at 1.30 Å and 1 C at 1.35 Å (N–N–C 108°)", "N4": "2 O at 1.22 and 1.23 Å (125° apart) and 1 C at 1.42 Å", "I": "1 C at 2.06 Å"}, "lowest_mixture_of_other_formulas": [{"formula": "NH4I", "space_group": "P4/nmm", "share_of_atoms": 0.288, "formation_energy_eV_per_atom": -0.499, "structure_is_from": "the Materials Project"}, {"formula": "N2", "space_group": "P4_2/mnm", "share_of_atoms": 0.25, "formation_energy_eV_per_atom": -0.047, "structure_is_from": "the Materials Project"}, {"formula": "CO2", "space_group": "Pa-3", "share_of_atoms": 0.231, "formation_energy_eV_per_atom": -1.384, "structure_is_from": "the Materials Project"}, {"formula": "C", "share_of_atoms": 0.154}, {"formula": "NH4I3", "space_group": "Pnma", "share_of_atoms": 0.077, "formation_energy_eV_per_atom": -0.387, "structure_is_from": "the Materials Project"}], "energy_above_that_mixture_meV_per_atom": 571}, "measured": ["Measured at 150 K: a = 7.065 Å, b = 7.200 Å, c = 7.895 Å, α = 70.36°, β = 64.46° and γ = 86.03° (Chand et al., Dalton transactions, 2016; COD 7039324). The relaxed volume is 4.7% smaller. In the measured cell, the relaxed fractional coordinates put every atom but H within 0.08 Å of its measured place, and every H within 0.23 Å. A measured place of H is often rough, above all where it was found with X-rays, which hardly see H and put it too near the atom that it is bonded to.", "Measured: volume 13.07 Å³/atom (150 K, diffraction)."], "structure": {"cell": {"a": 6.818, "b": 7.135, "c": 7.844, "alpha": 70.89, "beta": 64.19, "gamma": 84.54}, "sites": [["C", "2i", 0.1853, 0.2748, 0.4248], ["C", "2i", 0.2441, 0.1472, 0.7389], ["C", "2i", 0.2685, 0.9533, 0.8417], ["H", "2i", 0.0144, 0.3106, 0.4867], ["H", "2i", 0.2173, 0.2106, 0.3079], ["H", "2i", 0.2914, 0.407, 0.3666], ["O", "2i", 0.2609, 0.9959, 0.1186], ["O", "2i", 0.3163, 0.702, 0.0846], ["N", "2i", 0.2278, 0.126, 0.5808], ["N", "2i", 0.2409, 0.9343, 0.5856], ["N", "2i", 0.2663, 0.8303, 0.7439], ["N", "2i", 0.2846, 0.8785, 0.0265], ["I", "2i", 0.2411, 0.4184, 0.78]], "relaxed_in": "r²SCAN+rVV10", "before_relaxation": {"source": "a measured one from the Crystallography Open Database", "space_group": "P-1", "cell": {"a": 7.065, "b": 7.2, "c": 7.895, "alpha": 70.36, "beta": 64.46, "gamma": 86.03}, "sites": [["C", "2i", 0.1951, 0.2751, 0.4164], ["C", "2i", 0.2439, 0.1466, 0.7362], ["C", "2i", 0.2667, 0.955, 0.839], ["H", "2i", 0.0469, 0.3032, 0.4674], ["H", "2i", 0.229, 0.2245, 0.3068], ["H", "2i", 0.2849, 0.397, 0.3675], ["O", "2i", 0.2591, 0.9945, 0.1163], ["O", "2i", 0.321, 0.7078, 0.079], ["N", "2i", 0.2313, 0.1272, 0.5764], ["N", "2i", 0.2421, 0.9385, 0.5818], ["N", "2i", 0.2668, 0.8326, 0.7412], ["N", "2i", 0.2853, 0.8806, 0.0231], ["I", "2i", 0.2403, 0.4167, 0.7769]]}}, "notes_on_the_results": {"notes": ["The strongest bonds, judged by their lengths, form separate C₃H₃O₂N₄I groups, and the shortest contact between those is H–O at 2.38 Å. Between atoms other than H it is N–I at 2.87 Å.", "No moments survive from a start with parallel spins.", "The band gap is indirect, from the zone-boundary point k = (0.5, 0.5, 0.5) to the zone-boundary point k = (0, 0.5, 0.5). The least direct gap lies at the zone-boundary point k = (0, 0.5, 0). Here k is in the reciprocal axes of the conventional cell."]}, "run_times": {"relaxation_and_ground_state": ["The learned potential PET-MAD, first guess at the structure, which DFT may not use (26 atoms): 13 s on 4 vCPUs (Intel Xeon).", "r²SCAN+rVV10 single point, 2 runs (26 atoms): 6 s (3×3×3 k-mesh) and 10 s (36 k-points, spin-polarised) on 16 vCPUs (AMD EPYC).", "r²SCAN+rVV10 relaxation, 3 runs (26 atoms): from 9 s (36 k-points, 2 steps) to 28 s (36 k-points, 17 steps) on 16 vCPUs (AMD EPYC), summing to 55 s.", "r²SCAN+rVV10 single point with band energies, 3 runs (26 atoms, 36 k-points): from 7 s (bands at 15 k-points) to 10 s (bands at 51 k-points) on 16 vCPUs (AMD EPYC), summing to 27 s.", "r²SCAN+rVV10+SOC single point with band energies (26 atoms, 3×3×3 k-mesh, bands at 14 k-points): 16 s on 16 vCPUs (AMD EPYC).", "Together these used 31 vCPU-minutes."]}}